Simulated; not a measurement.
{"material": "amorphous SiO₂/largely crystalline HfO₂ with an oxide layer of 75% Ho and 25% Ce", "family": "dipole layers between amorphous silica and largely crystalline hafnia", "design": {"dopant": "Ho", "codopant": "Ce", "share": 25}, "added_cations_1e14_per_cm2": {"Ce": 1.81, "Ho": 5.44}, "method": "Learned potentials made this structure. NEP89 quenched the two films, and PET-MAD relaxed them, and then, with every mass set to 25 u, melted the middle of the stack at 5000 K, held it at 3200 K for 4.5 ps, cooled it to 1400 K in 9 ps and then to 100 K, and relaxed it. r²SCAN in our DFT code at 500 eV (PAW, Γ point, dipole correction) then relaxed it for up to 12 steps, towards 0.12 eV/Å. Atoms tagged 0 stayed where the potentials put them, and those tagged 2 moved as one body. The undoped stacks' and crystalline oxides' values were calculated beforehand in our DFT code, with the same PAW files. A threshold shift is the vacuum step of a blank, which is the same stack with a layer of HfO₂, less this stack's. The learned potential is poor for open 4f shells, so it melted Y in place of Ho, and only the DFT relaxation tells the two apart. There Ho is trivalent, with its 4f electrons held in the core, so their levels are left out of the gap.", "check_against_measurements": "This method missed its check: for six elements, differences between mean shifts were 0.32 V off, where 0.25 was allowed and predicting no change gives 0.44. That supports a large change's direction, and not its size. The other quantities are unchecked. No measured shift was compared for Ce. No measured shift was compared for Ho.", "limits": "There is no silicon channel, gate metal or fixed charge, and the layer was put at the interface by hand. The potentials have no explicit long-range electrostatics. PET-MAD's energies favour large dipoles more than r²SCAN's do, so it probably exaggerates differences between layers. The slab's free faces can set its gap. The melt's height is fixed by an assumed volume for each oxide, which the added thickness mostly repeats.", "note": "This is one small glass. Its step scatters from glass to glass by 0.6 to 1.2 V, depending on the layer, so only the mean of many is a prediction. A state's shares are as our DFT code divides it among the atoms, and another division would give other shares.", "caution": "Some of these results are doubtful; see the notes after them.", "zero_of_the_shifts": "The blank only adds HfO₂ to HfO₂, which should shift nothing, yet its vacuum step lies 0.26 ± 0.05 V from that of the stack with no layer, for an unknown cause. So the zero of these shifts is unsure by about that much, and those from the blank were mostly more negative than the measured ones.", "threshold_shift_of_all_cells_V": {"mean": -0.411, "standard_error": 0.067, "cells": 126, "mean_from_the_stack_with_no_layer": -0.133}, "r2SCAN": {"vacuum_step_hafnia_less_silica_eV": -1.48, "slab_gap_eV": 1.939, "highest_filled_state_shares": {"O": 0.95, "Si": 0.0, "Hf": 0.04, "Ce": 0.0, "Ho": 0.0}, "lowest_empty_state_shares": {"O": 0.04, "Si": 0.0, "Hf": 0.0, "Ce": 0.96, "Ho": 0.0}, "threshold_shift_V": 0.058, "largest_force_left_eV_per_angstrom": 0.109, "dopants": {"Ce": {"effective_coordination_number": 4.07, "oxygen_bond_angstrom": 2.161, "share_of_its_oxygens_on_Si": 0.22, "share_of_its_oxygens_on_Hf": 0.33}, "Ho": {"effective_coordination_number": 4.71, "oxygen_bond_angstrom": 2.213, "share_of_its_oxygens_on_Si": 0.33, "share_of_its_oxygens_on_Hf": 0.43}}, "Si_O_Si_bridges": 45, "oxygens_on_one_Si": 6, "O_O_bonds": 0}, "structure_from_the_learned_potentials": {"cell_angstrom": [10.5, 10.5, 29.0], "elements": "O O Si O O O O O O Si Si O Si Si Si O O O Si O O O Si O O O Si Si O O Si O O O Si O Si O O Si O O O O O Si O Si O Si Si O O Si Si Si O O O O O Si O O O O Si Si O O O O Hf Hf O Hf O O Hf O Hf O O Hf Hf O Hf O Hf O O O O O O Hf O O O O O Hf O Hf O O Hf Hf O O Hf O O O O O O O O O Hf O O O O Hf O O Hf Hf Hf O O Hf O Hf Hf O O O O O Hf O Ce O Ho Ho Ce Ho Ho O O O O Ho O O Ho O O O O O O", "tags": "100001000111110101000100000111101001000111011101100111001001000100101010111212121111222121222211111122111121212122212122121122121111222222221122111111111111111111111", "positions_angstrom": [[5.304, 4.598, 9.972], [2.27, 1.735, 8.198], [4.449, 5.534, 6.001], [8.019, 7.15, 5.008], [8.524, 3.012, 6.233], [9.964, 5.336, 10.183], [5.318, 6.712, 5.26], [0.569, 9.319, 8.448], [6.514, 10.289, 7.498], [2.864, 0.742, 9.375], [3.521, 9.291, 12.732], [5.654, 8.446, 9.308], [0.689, 2.822, 12.454], [0.94, 0.033, 11.817], [6.81, 8.898, 8.316], [0.151, 3.517, 13.805], [5.598, 1.404, 5.636], [8.314, 9.049, 8.953], [6.651, 0.181, 5.9], [6.735, 7.722, 7.206], [9.37, 0.597, 7.652], [0.813, 1.268, 12.891], [8.494, 4.187, 7.345], [1.124, 5.967, 8.124], [9.398, 8.479, 6.699], [2.342, 7.92, 6.977], [1.857, 1.486, 6.611], [9.527, 3.776, 10.018], [4.276, 1.081, 10.107], [1.592, 5.834, 12.847], [7.246, 3.049, 12.031], [7.057, 4.287, 8.046], [4.032, 5.367, 12.138], [2.818, 5.676, 5.907], [5.484, 4.293, 8.39], [2.278, 3.366, 12.396], [4.62, 2.615, 6.133], [8.17, 0.663, 5.464], [8.886, 5.684, 6.929], [5.443, 8.379, 10.885], [1.886, 9.435, 12.643], [6.489, 4.479, 12.327], [1.88, 10.378, 6.379], [3.898, 8.503, 11.339], [0.064, 2.948, 10.976], [0.922, 6.0, 9.724], [4.791, 5.529, 7.596], [2.494, 4.931, 11.863], [6.088, 9.82, 11.366], [1.972, 9.331, 7.612], [1.638, 6.504, 6.657], [8.095, 3.362, 10.654], [10.082, 9.744, 11.685], [5.49, 5.354, 11.404], [9.27, 1.555, 6.329], [6.573, 7.714, 5.586], [0.967, 7.39, 10.456], [0.367, 1.914, 6.052], [4.869, 4.063, 5.401], [6.098, 1.947, 11.706], [4.868, 2.918, 7.735], [9.285, 6.987, 6.047], [3.149, 9.836, 8.604], [8.074, 2.54, 13.303], [9.59, 3.572, 8.373], [6.321, 9.27, 5.114], [5.158, 0.691, 11.43], [9.541, 9.507, 7.955], [1.731, 0.592, 10.527], [3.066, 2.214, 5.814], [2.096, 4.995, 10.31], [0.346, 6.641, 5.656], [4.753, 4.372, 19.809], [8.299, 4.37, 19.877], [9.988, 0.544, 20.28], [3.035, 0.784, 22.454], [6.577, 0.536, 20.274], [8.284, 9.876, 21.976], [4.803, 9.599, 19.845], [6.533, 7.471, 23.989], [9.922, 1.726, 18.478], [8.152, 8.282, 18.119], [10.028, 5.758, 20.369], [6.589, 1.81, 18.553], [10.034, 6.032, 22.466], [3.03, 4.658, 23.939], [8.288, 3.367, 23.562], [8.273, 0.478, 18.234], [4.786, 8.619, 23.56], [4.856, 8.192, 18.33], [1.286, 7.148, 22.173], [4.783, 1.902, 22.169], [4.785, 7.15, 22.171], [3.032, 9.908, 23.922], [1.073, 8.486, 18.244], [8.228, 9.63, 19.82], [1.257, 5.91, 18.433], [8.329, 5.748, 18.467], [1.047, 7.59, 14.46], [6.565, 8.481, 20.113], [10.033, 7.47, 23.988], [3.035, 6.031, 22.466], [4.883, 0.469, 18.323], [1.342, 4.603, 19.92], [3.063, 0.528, 20.275], [10.332, 3.295, 19.689], [6.534, 6.034, 22.463], [3.228, 1.655, 18.336], [10.038, 2.217, 23.982], [4.949, 3.052, 18.1], [8.285, 8.622, 23.561], [4.728, 5.64, 18.215], [8.29, 4.626, 21.983], [1.289, 1.902, 22.164], [1.28, 9.874, 21.975], [6.474, 3.234, 20.086], [6.537, 9.914, 23.932], [2.966, 8.542, 19.941], [4.79, 9.875, 21.976], [10.039, 4.66, 23.94], [1.255, 9.766, 19.852], [3.034, 2.214, 23.989], [1.584, 5.014, 15.676], [9.948, 7.172, 16.542], [4.78, 4.624, 21.983], [4.784, 3.367, 23.564], [6.464, 5.741, 20.257], [6.535, 4.661, 23.934], [3.036, 7.158, 18.431], [6.506, 6.999, 18.564], [9.969, 7.062, 18.661], [3.116, 5.765, 20.328], [8.283, 7.151, 22.172], [10.036, 0.783, 22.456], [6.534, 2.22, 23.985], [1.285, 8.618, 23.56], [6.534, 0.785, 22.457], [3.037, 7.468, 23.992], [10.034, 9.912, 23.931], [8.286, 1.902, 22.169], [9.938, 8.51, 20.093], [2.848, 1.852, 16.443], [1.287, 3.366, 23.562], [1.285, 4.622, 21.981], [8.603, 1.518, 15.23], [8.981, 6.888, 13.91], [0.14, 7.778, 12.371], [2.429, 3.184, 14.926], [10.356, 5.612, 14.854], [3.112, 6.591, 14.68], [8.1, 7.993, 15.756], [10.126, 2.132, 16.492], [4.099, 0.336, 12.636], [4.008, 8.448, 13.972], [2.796, 7.63, 16.532], [0.913, 8.899, 16.109], [6.633, 6.488, 16.486], [1.288, 0.718, 18.364], [5.722, 4.389, 16.412], [4.142, 4.546, 15.056], [5.994, 6.91, 11.356], [8.263, 2.993, 18.421], [9.25, 9.876, 15.417], [6.899, 2.312, 16.308], [2.868, 3.299, 19.524]]}, "structure_after_r2SCAN": {"cell_angstrom": [10.5, 10.5, 29.0], "elements": "O O Si O O O O O O Si Si O Si Si Si O O O Si O O O Si O O O Si Si O O Si O O O Si O Si O O Si O O O O O Si O Si O Si Si O O Si Si Si O O O O O Si O O O O Si Si O O O O Hf Hf O Hf O O Hf O Hf O O Hf Hf O Hf O Hf O O O O O O Hf O O O O O Hf O Hf O O Hf Hf O O Hf O O O O O O O O O Hf O O O O Hf O O Hf Hf Hf O O Hf O Hf Hf O O O O O Hf O Ce O Ho Ho Ce Ho Ho O O O O Ho O O Ho O O O O O O", "tags": "100001000111110101000100000111101001000111011101100111001001000100101010111212121111222121222211111122111121212122212122121122121111222222221122111111111111111111111", "positions_angstrom": [[5.34, 4.633, 9.967], [2.27, 1.735, 8.198], [4.449, 5.534, 6.001], [8.019, 7.15, 5.008], [8.524, 3.012, 6.233], [9.983, 5.352, 10.183], [5.318, 6.712, 5.26], [0.569, 9.319, 8.448], [6.514, 10.289, 7.498], [2.905, 0.753, 9.358], [3.552, 9.369, 12.717], [5.631, 8.495, 9.295], [0.785, 2.939, 12.359], [1.008, 0.146, 11.836], [6.81, 8.898, 8.316], [0.19, 3.742, 13.612], [5.598, 1.404, 5.636], [8.314, 9.044, 8.952], [6.651, 0.181, 5.9], [6.735, 7.722, 7.206], [9.37, 0.597, 7.652], [0.96, 1.413, 12.874], [8.494, 4.187, 7.345], [1.124, 5.967, 8.124], [9.398, 8.479, 6.699], [2.342, 7.92, 6.977], [1.857, 1.486, 6.611], [9.573, 3.791, 10.006], [4.332, 1.095, 10.064], [1.683, 6.01, 12.831], [7.267, 3.113, 12.042], [7.057, 4.287, 8.046], [4.107, 5.504, 12.096], [2.818, 5.676, 5.907], [5.484, 4.293, 8.39], [2.365, 3.515, 12.334], [4.62, 2.615, 6.133], [8.17, 0.663, 5.464], [8.886, 5.684, 6.929], [5.476, 8.437, 10.875], [1.918, 9.514, 12.638], [6.544, 4.563, 12.301], [1.88, 10.378, 6.379], [3.936, 8.564, 11.336], [0.176, 2.956, 10.871], [0.91, 6.071, 9.72], [4.791, 5.529, 7.596], [2.569, 5.095, 11.847], [6.14, 9.871, 11.356], [1.972, 9.331, 7.612], [1.638, 6.504, 6.657], [8.175, 3.376, 10.703], [10.116, 9.91, 11.719], [5.552, 5.434, 11.371], [9.27, 1.555, 6.329], [6.573, 7.714, 5.586], [0.875, 7.477, 10.424], [0.367, 1.914, 6.052], [4.869, 4.063, 5.401], [6.125, 2.016, 11.677], [4.868, 2.918, 7.735], [9.285, 6.987, 6.047], [3.149, 9.836, 8.604], [8.017, 2.624, 13.369], [9.59, 3.572, 8.373], [6.321, 9.27, 5.114], [5.206, 0.746, 11.398], [9.541, 9.507, 7.955], [1.798, 0.635, 10.526], [3.066, 2.214, 5.814], [2.141, 5.152, 10.305], [0.346, 6.641, 5.656], [4.471, 4.729, 19.698], [8.023, 4.717, 19.756], [9.674, 0.902, 20.14], [2.757, 1.142, 22.321], [6.323, 0.879, 20.144], [8.007, 10.234, 21.842], [4.528, 9.942, 19.722], [6.256, 7.829, 23.856], [9.646, 2.08, 18.373], [7.907, 8.599, 17.962], [9.749, 6.121, 20.239], [6.293, 2.158, 18.46], [9.757, 6.39, 22.332], [2.753, 5.016, 23.806], [8.01, 3.725, 23.429], [7.997, 0.824, 18.042], [4.508, 8.977, 23.426], [4.573, 8.524, 18.229], [1.008, 7.506, 22.04], [4.506, 2.26, 22.035], [4.508, 7.508, 22.038], [2.755, 10.266, 23.789], [0.789, 8.834, 18.11], [7.961, 9.978, 19.667], [0.984, 6.255, 18.316], [8.052, 6.078, 18.342], [0.869, 7.718, 14.369], [6.311, 8.832, 19.968], [9.756, 7.828, 23.855], [2.757, 6.389, 22.332], [4.611, 0.804, 18.21], [1.066, 4.951, 19.798], [2.8, 0.88, 20.146], [10.051, 3.668, 19.547], [6.256, 6.392, 22.329], [2.959, 1.998, 18.24], [9.761, 2.575, 23.849], [4.652, 3.391, 18.022], [8.007, 8.98, 23.427], [4.474, 5.972, 18.081], [8.012, 4.984, 21.849], [1.011, 2.26, 22.03], [1.003, 10.231, 21.842], [6.193, 3.594, 19.977], [6.259, 10.272, 23.798], [2.676, 8.903, 19.821], [4.512, 10.232, 21.843], [9.762, 5.018, 23.806], [0.973, 10.12, 19.717], [2.757, 2.572, 23.856], [1.419, 5.185, 15.651], [9.724, 7.372, 16.418], [4.503, 4.982, 21.85], [4.506, 3.725, 23.43], [6.183, 6.105, 20.125], [6.258, 5.018, 23.8], [2.762, 7.493, 18.344], [6.241, 7.35, 18.435], [9.695, 7.396, 18.545], [2.844, 6.131, 20.19], [8.006, 7.509, 22.038], [9.759, 1.14, 22.322], [6.257, 2.578, 23.852], [1.007, 8.975, 23.427], [6.257, 1.143, 22.324], [2.76, 7.826, 23.858], [9.756, 10.27, 23.797], [8.008, 2.26, 22.036], [9.665, 8.867, 19.962], [2.613, 2.123, 16.343], [1.01, 3.724, 23.428], [1.007, 4.98, 21.847], [8.193, 1.585, 15.338], [8.852, 7.025, 13.789], [0.047, 7.916, 12.311], [2.321, 3.438, 14.809], [10.215, 5.739, 14.763], [2.947, 6.805, 14.663], [7.912, 8.11, 15.579], [9.767, 2.395, 16.365], [4.158, 0.398, 12.612], [4.022, 8.532, 13.962], [2.528, 7.915, 16.437], [0.64, 9.074, 15.969], [6.377, 6.765, 16.362], [1.008, 1.105, 18.285], [5.487, 4.705, 16.375], [3.973, 4.813, 14.982], [6.086, 6.985, 11.318], [7.975, 3.333, 18.31], [9.025, 10.014, 15.361], [6.53, 2.605, 16.264], [2.578, 3.659, 19.408]]}, "notes_on_the_results": {"known_limit": "Where our DFT code holds a lanthanide's 4f shell in the core, it uses pslibrary's PAW files with an added f projector. That projector was set by agreement with VASP, so a repeat in VASP isn't wholly independent. "}, "run_times": ["melt and quench of 2 cells with the learned potential PET-MAD, 64 runs (165 atoms): 2,097 to 5,542 s each on 4 vCPUs (AMD EPYC, Intel Xeon).", "r²SCAN relaxation in our DFT code, 128 runs (165 atoms): 341 to 6,477 s each on 16 vCPUs (AMD EPYC, Intel Xeon).", "HSE06 single point in our DFT code, 4 runs (165 atoms): 601 to 777 s each on 16 vCPUs (AMD EPYC)."]}